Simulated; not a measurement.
{"formula": "CaHf3N4", "space_group": "P6_3/mmc", "property": "band gap", "method": {"name": "HSE06, without phonons or spin–orbit coupling", "program": "dft", "known_error": "In our tests HSE06 closed several narrow gaps, of up to 0.3 eV, and an optical one of 0.75 eV. A zero can also be false where the real crystal has a lower symmetry."}, "notes": ["The calculation keeps the crystal's symmetry, so it could miss a gap that needs orbitals or charges to order, or atoms to pair."], "structure": {"cell": {"a": 3.228, "c": 21.707}, "sites": [["Ca", "2c", "1/3", "2/3", 0.25], ["Hf", "2a", 0, 0, 0], ["Hf", "4f", "1/3", "2/3", 0.6215], ["N", "4e", 0, 0, 0.175], ["N", "4f", "1/3", "2/3", 0.0603]], "relaxed_in": "r²SCAN", "starting_structure": "a calculated one from the Alexandria database"}, "values": {"band_gap_eV": 0.0}, "ground_state": {"method": "r²SCAN", "program": "dft", "energy_above_hull_meV_per_atom": 25, "band_gap_eV": 0.0, "band_gap_with_spin_orbit_eV": 0.0, "magnetic_order": "none"}, "run_times": {"this_property": ["HSE06 single point with band energies (16 atoms, 162 k-points, bands at 6 k-points): 4.8 min on 16 vCPUs (Intel Xeon)."]}}